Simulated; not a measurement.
{"property": "core-level binding energies and their shifts (XPS)", "surface": "bare Ti(0001)", "species": "What this step leaves on the surface.", "step": "Dissociative adsorption, on bare Ti(0001): H₂ dissociates at a bond to H", "equation": "H₂ → H* + H*", "notation": "A star marks what is bound to the surface.", "molecules": ["H₂, hydrogen"], "structure_from": "r²SCAN+rVV10 in our DFT code relaxed it, after a search with a learned potential. In that functional the step's energy is -2.43 eV, where a negative one is downhill. That doesn't show that the step occurs, and the product may have lower forms.", "series": ["Core levels after a step on several surfaces: H₂ dissociates at a bond to H, changing the surface", "Core levels after a step on bare Ti(0001): HY dissociates at a bond to H, changing the molecule HY"], "slab": "The slab was cut from the bulk crystal, with 4 atomic layers. The lowest 2 are held at the bulk's places. Here its cell has 64 Ti and 2 H in all, on 1.19 nm², which makes 0.84 of the added species per nm². This slab's lowest state is magnetic in r²SCAN+rVV10, and more weakly so in RPBE, which wasn't checked against a measurement.", "definition": "A binding energy is the energy that takes one electron out of that atom's core shell, with the other electrons relaxed and the nuclei held, as in the main line of an X-ray photoelectron spectrum (XPS). It counts from the Fermi level. For a shift from a gas, the clean face's work function is added. A shift is this line less the other, so that a positive one is a higher binding energy. Its initial-state part is the change in the depth of the shell's Kohn–Sham level without a hole, and its final-state part is the rest, which is negative where the hole is better screened. Satellites, multiplets and vibrations are left out.", "method": "Plane-wave PAW DFT in VASP 6.6.1, in r²SCAN, RPBE and PBEsol, all on that one structure, with a cutoff of 450 eV, real-space projectors, Gaussian smearing of 0.15 eV, a Γ-centred 3×3 mesh, and the Coulomb kernel cut off across the vacuum. The PAW files are Ti_sv and H. Each energy is the difference of two self-consistent total energies, with and without the hole (ΔSCF). The hole is spherical and has no spin, and the rest of the core is frozen. The runs have no spin. The electron goes to the Fermi level. Our own classical correction, for a charge and its mirror image with the calculated dipole, takes out the repulsion of the hole's periodic images. Charges are Bader's, from critic2, and count the hole's own. They're only a rough guide to a shift, since a hole makes its atom's basin swell, and the border between two atoms of one element moves easily. So a species' gain of Bader electrons overstates what the hole draws from the slab, most of all where its atom is bonded to the surface. A bond here is a distance within about 0.4 Å of the sum of two covalent radii.", "scale": "The calculation gives only differences, so each functional is made to match one measured line of each element, which no shift depends on: Ti 2p3/2 at 453.8 eV from the Fermi level in titanium (as given by the X-Ray Data Booklet).", "known_errors": "Our lab check was on faces of metals, clean and with atoms or small molecules. r²SCAN missed 19 measured shifts of the substrate's own top atoms by 0.07 eV on average, or 20% of their mean size (RPBE by 0.06 eV and PBEsol by 0.06 eV), and by 0.1 at most, and had the right sign in 15 of the 15 of 0.2 eV or more. It missed 34 binding energies by 0.20 eV on average, or 0.05% (RPBE by 0.26 eV and PBEsol by 0.27 eV), and by 0.7 at most. In a change of those from one species or surface to another it missed by 0.29 eV, or 23% of the changes' mean size. That met our own marks. It had no case like this one, with such a species on this sort of substrate, so these values' errors may be larger. On the molecules by which we chose the PAW files, r²SCAN's shifts differed on average from those of all-electron PySCF, whose whole core relaxes, by 0.09 eV for Ti (3%; 3 molecules; 0.10 eV in the final-state part alone). In tests on Al, Cu or Ru, a line moved by 0.02 eV on average and 0.07 at most with the holes twice as far apart, at the same coverage (6 holes, in PBEsol); by 0.01 eV on average and 0.02 at most with a finer k-mesh (6 holes, in PBEsol); by 0.04 eV on average and 0.14 at most with a cutoff of 600 eV and exact projectors (6 holes, in r²SCAN). At the top of a tall species the holes' distance moved one by 0.11 eV. No thicker slab of a metal was tested. No shift of a surface species from a free molecule was checked against measurements, and such a one also has the error of the face's vacuum level. The lines are for this coverage, and include the field of the species in the other cells. In three PBEsol tests outside metals, a quarter of the coverage moved a line by 0.14 to 0.37 eV, or 14 to 27% of the species' change to the vacuum level. A line also depends on its structure: bonds 0.02 Å shorter moved one molecule's Hf 4f by 0.22 eV.", "substrate": {"about": "Its own lines are of a hole in a supercell of 96 atoms of the bulk crystal, at the slab's calculated lattice. The scales' crystals have lattices of their own, so even a pure metal's line can differ a little from the one that sets its scale.", "binding_energy_eV": {"Ti 2p3/2": {"r²SCAN": 453.73, "RPBE": 453.73, "PBEsol": 453.73}}, "clean_face's_work_function_eV": {"r²SCAN": 4.56, "RPBE": 4.31, "PBEsol": 4.49}, "work_function_with_the_species_in_r²SCAN_eV": 4.52}, "lines": [{"line": "Ti 2p3/2", "atom": "Ti1", "which_is": "surface Ti bonded to 2 H and 9 Ti", "atoms_like_it_with_itself": 1, "bond_lengths_ang": {"H": [1.97, 1.97], "Ti": "2.80 to 2.95"}, "height_over_the_clean_face's_outermost_heavy_atom_ang": 0.1, "binding_energy_eV": {"r²SCAN": 453.83, "RPBE": 453.85, "PBEsol": null}, "why_null": {"PBEsol": "Its electrons didn't reach self-consistency."}, "shifts": [{"from": "the substrate's own line", "eV": {"r²SCAN": 0.11, "RPBE": 0.11}, "initial-state_part_in_r²SCAN_eV": 0.25, "final-state_part_in_r²SCAN_eV": -0.14}], "in_r²SCAN": {"bader_charge_without_and_with_the_hole_e": [0.47, -0.27], "correction_for_the_hole's_images_already_included_eV": 0.0}}, {"line": "Ti 2p3/2", "atom": "Ti2", "which_is": "surface Ti bonded to H and 9 Ti", "atoms_like_it_with_itself": 4, "bond_lengths_ang": {"H": [1.97], "Ti": "2.78 to 2.96"}, "height_over_the_clean_face's_outermost_heavy_atom_ang": 0.0, "binding_energy_eV": {"r²SCAN": 453.74, "RPBE": 453.75, "PBEsol": null}, "why_null": {"PBEsol": "Its electrons didn't reach self-consistency."}, "shifts": [{"from": "the substrate's own line", "eV": {"r²SCAN": 0.01, "RPBE": 0.02}, "initial-state_part_in_r²SCAN_eV": 0.17, "final-state_part_in_r²SCAN_eV": -0.16}], "in_r²SCAN": {"bader_charge_without_and_with_the_hole_e": [0.0, -0.55], "correction_for_the_hole's_images_already_included_eV": 0.0}}], "agreement_of_the_functionals": {"shifts_whose_sign_they_agree_on": 1, "shifts_whose_sign_they_disagree_on": 0, "other_shifts_within_0.1_eV_of_zero_in_one_or_more": 1, "their_mean_span": "0.01 eV, where the shifts are nearly zero"}, "clean_face's_top_atoms'_binding_energies_in_r²SCAN_eV": ["Ti bonded to 9 Ti, 0.0 Å deep: 453.67", "Ti bonded to 12 Ti, 2.2 Å deep: 453.67"], "structure": {"about": "In Å, with z along the outward normal. The atoms with lines are numbered, and the rest of the species and the slab's nearest atoms follow.", "cell_ang": [[11.71, 0.0, 0.0], [-5.855, 10.141, 0.0], [0.0, 0.0, 19.0]], "atoms": ["Ti1 0.00 0.00 0.00", "Ti2 -1.46 2.50 -0.04", "H 1.44 -0.86 1.03", "H -0.03 1.68 1.03", "Ti -1.47 0.83 -2.26", "Ti -0.03 3.37 -2.27", "Ti 1.44 0.83 -2.26", "Ti -2.95 3.35 -2.27", "Ti -0.02 -1.69 -2.26", "Ti 1.41 2.51 -0.04", "Ti 2.88 -0.04 -0.04", "Ti 1.43 -2.52 -0.04", "Ti -2.95 -0.02 -0.09", "Ti -0.03 5.06 -0.08", "Ti -4.41 2.52 -0.06", "Ti -1.49 -2.55 -0.10", "Ti -2.96 5.05 -0.09"]}, "run_times": ["the ground state of a slab in VASP, in PBEsol and then RPBE and then r²SCAN (66 atoms): 3,534 s on 16 vCPUs (Intel Xeon).", "a core hole of a slab in VASP, in PBEsol and then RPBE and then r²SCAN, 2 runs (66 atoms): 4,371 to 5,869 s each on 16 vCPUs (AMD EPYC, Intel Xeon)."]}